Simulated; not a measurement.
{"formula": "SrHfSiO5", "space_group": "C2/c", "property": "orbital make-up of the electronic states", "method": {"name": "r²SCAN, with Löwdin's projections of the states", "program": "our DFT code", "known_error": "In our tests on 61 crystals, our DFT code and VASP agreed within 0.05 eV on a centre and 1 point on a share nine times in ten, but another choice of orbitals often changes a share by 10 to 60% of itself, and typically moves a centre by 0.1 eV, or by 0.3 for an early metal's d and 0.7 for a metal's p."}, "notes": ["Our DFT code projects the states on free atoms' orbitals, made orthogonal by Löwdin's method, and our own script averages over energy, so counts and shares are approximate.", "A shell's centre is the mean energy of the middle 80% of its filled states, over all its element's atoms, and its marks are the means around their 10% and 90% points. Its count includes its share of the bonds, so a formally empty shell has one too.", "What a shell has below the lowest energy that is counted, as in the 2s bands of N, O and F, is left out, so its count can be short.", "Energies are from the valence-band top, and states are counted down to −12 eV. A shell may have gaps between its marks, so its centre is a mean and needn't be a level. Weight in a distant band can pull a mark far out, and the centre too.", "The shares of the highest filled and the lowest empty state are means over any states that are degenerate with them. Those within 0.3 eV can differ, since a flatter band nearby can outweigh that state.", "The rest of the states lies in shells that aren't named, such as most elements' outer s, or in no orbital, as between the atoms. Most metals' empty p shells aren't projected on, so their neighbours' counts and shares take in part of that weight.", "The empty d shell of Sr is projected on for the shares, and not for the counts.", "The d shell of Sr is wide enough to take in part of the neighbours' states, so its weight in the filled states can be too high.", "These states are calculated without spin–orbit coupling, which would split Hf 5d.", "The remaining notes are on the crystal's structure and ground state.", "The gap in r²SCAN is typically 20 to 30% too narrow, by our tests."], "structure": {"cell": {"a": 6.871, "b": 9.138, "c": 7.437, "beta": 113.7}, "sites": [["Sr", "4e", 0, 0.334, 0.25], ["Hf", "4a", 0, 0, 0], ["Si", "4e", 0, 0.6833, 0.25], ["O", "4e", 0, 0.0766, 0.25], ["O", "8f", 0.0956, 0.2129, 0.6234], ["O", "8f", 0.1809, 0.4265, 0.9016]], "relaxed_in": "r²SCAN", "starting_structure": "a calculated one from the Alexandria database"}, "values": {"filled_shells": {"Hf 5d": {"electrons_per_atom": 1.7, "centre_eV": -2.92, "lower_mark_eV": -4.9, "upper_mark_eV": -1.1}, "Si 3p": {"electrons_per_atom": 0.9, "centre_eV": -3.91, "lower_mark_eV": -4.6, "upper_mark_eV": -2.0}, "O 2p": {"electrons_per_atom": 5.1, "centre_eV": -2.11, "lower_mark_eV": -4.7, "upper_mark_eV": -0.4}}, "shares_within_0.3_eV_of_the_valence_band_top_percent": {"O 2p": 94, "Hf 5d": 2, "Sr 4d": 1, "the rest": 3}, "shares_within_0.3_eV_of_the_conduction_band_bottom_percent": {"Hf 5d": 63, "Sr 4d": 7, "O 2p": 7, "Si 3p": 2, "the rest": 21}, "shares_of_the_highest_filled_state_percent": {"O 2p": 94, "Sr 4d": 1, "the rest": 5}, "shares_of_the_lowest_empty_state_percent": {"Hf 5d": 50, "Sr 4d": 6, "O 2p": 4, "Si 3p": 1, "the rest": 38}}, "ground_state": {"method": "r²SCAN", "program": "our DFT code", "energy_above_hull_meV_per_atom": 8, "magnetic_order": "none"}, "run_times": {"this_property": ["Our DFT code, r²SCAN single point with density of states, 2 runs (16 atoms, 100 k-points, 968-point k-mesh for the density of states): 29 to 34 s each on 16 vCPUs (AMD EPYC).", "Of these, the runs added for the analysis of the shells (methods run: r²SCAN) used 7.7 vCPU-minutes.", "Of these, the runs added for the analysis of the band edges (methods run: r²SCAN) used 9.1 vCPU-minutes.", "A calculation may also rest on runs that weren't added for it."]}}